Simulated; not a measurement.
{"formula": "Fe2Rh", "space_group": "I4/mmm", "property": "magnetic moments under pressure", "method": {"name": "r²SCAN, from cells of slightly less and more volume with the shape and atoms relaxed, at 0 K", "program": "dft", "known_error": "In our tests of r²SCAN on three strongly magnetic metals, the net moment's fall with pressure was within 12% of the measured one in two of them, but three times too small in YFe₂, and in 29 crystals whose d ln m/d ln V was 1 or more, another meta-GGA found no magnetic order in half, and typically differed by a factor of two in the rest."}, "notes": ["The remaining notes are on the crystal's structure and ground state.", "r²SCAN puts the magnetic metals Cr, Fe and Co too low in energy beside many of their compounds, so one that has been made can seem unstable, most of all where that element is among its competing phases.", "r²SCAN can give a metal moments that are too large, or that the real one lacks, and can choose the wrong order."], "caution": "The crystal's structure or ground state is in some doubt; see the notes after the results.", "structure": {"cell": {"a": 2.925, "c": 9.016}, "sites": [["Fe", "4e", 0, 0, 0.3296], ["Rh", "2a", 0, 0, 0]], "relaxed_in": "r²SCAN", "starting_structure": "a calculated one from the Open Quantum Materials Database"}, "values": {"log_moment_slope_with_log_volume": 0.37, "hydrostatic_bulk_modulus_GPa": 202}, "ground_state": {"method": "r²SCAN", "program": "dft", "energy_above_hull_meV_per_atom": 3, "magnetic_order": "ferromagnetic"}, "notes_on_the_results": {"notes": ["With 2% less and more volume (steps of 0.02 in ln V), and the shape and atoms relaxed, in the same magnetic order, the pressure changes by +4.24 and −3.84 GPa, which is a bulk modulus of 202 GPa. Each 1% of volume changes a by 0.32% and c by 0.36%.", "The integral of the spin density's size, which is 2.55 μB per atom, changes by −0.73% when squeezed and by +0.75% when stretched, so d ln m/d ln V is 0.37. The net moment changes by −0.035 and +0.037 μB per formula unit.", "The remaining notes are on the crystal's structure and ground state.", "The ground state leaves out spin–orbit coupling, which is strong on Rh, and can change or remove the moments, and with them the order and any gap."]}, "run_times": {"this_property": ["r²SCAN relaxation in a fixed cell, 5 runs (3 atoms, 6,561 k-points, spin-polarised): from 13 s (1 step) to 20 s (3 steps) on 16 vCPUs (Intel Xeon), summing to 87 s."]}}